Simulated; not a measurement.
{"material": "amorphous Si₈₃Ca₁₇ oxynitride with 5% N", "family": "silicate glasses and oxynitrides", "design": {"base": "Si", "second": "Ca", "second_percent": 17, "third": null, "third_percent": 0, "fourth": null, "fourth_percent": 0, "nitrogen": 5}, "nominal_atomic_percent": {"Ca": 6.1, "N": 3.2, "O": 60.89, "Si": 29.8}, "method": "One cell of this glass, which learned potentials quenched from the melt and DFT then relaxed. One cell's values scatter about the glass's. Springs kept the hot anions from pairing. So fast a quench leaves more disorder than a real glass has, and the composition may really crystallise or unmix. VASP then calculated the cells in r²SCAN+rVV10 at one k-point, without spin. A cell counts as relaxed if no force is over 0.15 eV/Å. A learned potential proposes how the ions follow a strain or a field, and directions in which it slides are pinned. That can leave one cell's modulus a fifth too high. The moduli are Voigt's averages, an upper bound. Neighbours are counted within 1.32 times the cation's usual distance to its three nearest anions, and their means are over the cations. The mean bond length averages each kind of bond's median. The formation energy is from the elements' crystals and molecules, whose runs had their own cutoff and k-meshes, with no correction. The electrons' responses are plain r²SCAN's. The spectrum is of independent electrons on a finer mesh, with the empty bands raised by HSE06's shift. Tauc's line is fitted where α is 30,000 to 200,000 per cm, and no gap is given where it ends well below the cells' lowest transitions. The index is at 633 nm, from ε∞ in a finite field, with that spectrum's dispersion.", "check_against_measurements": {"summary": "Against measurements on dense films and bulk glasses of oxides and oxynitrides, this method's mean error, and its root-mean-square error in a change, were: density 1% low and 5% (45 cases); Young's modulus 18% low and 21% (29 cases); index 1% high and 3% (34 cases); dielectric constant κ 3% low and 37% (76 cases); Tauc gap 13% low and 23% (31 cases, and 1 with no value). Over amorphous materials of all sorts, they were 1% high and 2% for 50 bond lengths, and 1% high and 13% for 53 coordination numbers. No formation energy or thermal conductivity was compared.", "properties": {"density": {"bar": "met", "least_change_taken_as_resolved": "12%"}, "Young's modulus": {"bar": "missed, with an error in a change of 21% (23% among films), against a bar of 11% and 64% for predicting no change", "least_change_taken_as_resolved": "26%"}, "refractive index": {"bar": "missed, with an error in a change of 4.1% among films, against a bar of 3.5% and 19% for predicting no change", "least_change_taken_as_resolved": "7%"}, "dielectric constant κ": {"bar": "missed, with an error in a change of 37% (45% among films), against a bar of 15% and 90% for predicting no change", "least_change_taken_as_resolved": "45%"}, "Tauc gap": {"bar": "missed, with an error in a change of 23%, against a bar of 9% and 39% for predicting no change", "least_change_taken_as_resolved": "26%"}, "mean bond length": {"bar": "missed, with an error in a change of 2.7% among films, against a bar of 2% and 22% for predicting no change", "least_change_taken_as_resolved": "4%"}, "mean coordination number": {"bar": "missed, with an error in a change of 13% (15% among films), against a bar of 10% and 69% for predicting no change", "least_change_taken_as_resolved": "17%"}}}, "atoms_in_the_cell": {"Ca": 6, "N": 4, "O": 60, "Si": 30}, "density_g_per_cm3": 2.497, "youngs_modulus_gpa": 70.837, "mean_coordination": 4.306, "mean_bond_length_angstrom": 1.817, "formation_energy_ev_per_atom": -2.897, "bulk_modulus_gpa": 43.878, "shear_modulus_gpa": 28.774, "failures": [], "structure_from_the_learned_potential": {"cubic_cell_side_angstrom": 11.205, "positions_angstrom": {"Ca": [[1.794, 2.497, 8.304], [3.474, 5.082, 2.776], [5.096, 0.333, 7.218], [0.578, 2.93, 4.171], [5.706, 8.016, 7.643], [0.327, 1.664, 1.319]], "N": [[1.399, 9.831, 9.535], [6.497, 3.742, 5.889], [7.565, 6.875, 8.427], [4.263, 9.608, 8.841]], "O": [[2.986, 0.678, 8.384], [9.964, 6.301, 7.134], [10.458, 3.028, 8.209], [5.149, 10.199, 2.994], [0.757, 9.18, 2.999], [10.108, 2.84, 2.723], [0.136, 8.246, 0.178], [8.597, 1.461, 9.558], [8.209, 4.424, 7.753], [3.89, 0.725, 4.535], [7.681, 0.2, 1.72], [2.138, 6.734, 2.991], [4.725, 10.38, 0.355], [7.624, 2.911, 1.959], [8.409, 2.1, 6.785], [4.436, 2.436, 6.433], [6.457, 2.463, 8.462], [1.738, 3.566, 1.992], [2.716, 8.684, 4.646], [10.182, 10.427, 10.658], [2.517, 7.508, 10.551], [6.335, 8.825, 10.265], [6.489, 1.855, 11.175], [3.764, 3.382, 4.354], [6.239, 0.075, 9.378], [10.689, 1.215, 6.362], [0.513, 7.305, 8.89], [1.746, 2.919, 10.607], [0.775, 7.808, 6.314], [2.4, 9.835, 6.966], [1.368, 5.472, 7.213], [3.094, 9.001, 1.995], [11.145, 10.237, 5.185], [5.515, 1.511, 2.48], [10.34, 3.733, 5.622], [10.084, 3.111, 10.876], [8.684, 10.639, 6.017], [3.949, 4.953, 6.494], [1.04, 0.712, 3.242], [8.165, 4.648, 3.735], [10.496, 10.334, 7.886], [9.977, 10.928, 2.878], [3.09, 5.097, 0.35], [8.959, 9.081, 1.401], [9.422, 5.58, 10.075], [0.05, 1.101, 9.543], [4.946, 6.612, 10.55], [5.522, 8.099, 1.455], [1.884, 2.186, 5.87], [5.486, 5.203, 4.335], [6.296, 9.588, 6.203], [3.283, 5.521, 8.928], [3.273, 7.374, 6.948], [7.647, 6.187, 5.802], [6.488, 0.452, 4.747], [0.472, 5.115, 0.179], [9.123, 8.197, 10.107], [7.392, 6.669, 0.041], [7.82, 9.637, 3.769], [9.278, 4.918, 1.406]], "Si": [[1.744, 4.099, 0.464], [10.241, 10.876, 6.358], [3.325, 2.06, 5.29], [8.339, 6.799, 9.897], [8.856, 3.799, 2.524], [6.064, 7.546, 0.035], [2.253, 8.461, 6.157], [6.85, 1.596, 1.542], [7.317, 3.192, 7.239], [10.034, 2.213, 9.534], [11.124, 10.68, 9.341], [4.848, 3.979, 5.531], [5.247, 0.443, 3.677], [6.979, 1.498, 9.689], [8.575, 10.252, 2.469], [8.364, 5.99, 7.279], [0.266, 6.709, 7.398], [4.594, 9.435, 1.695], [7.059, 5.0, 4.841], [2.133, 8.304, 3.136], [9.872, 8.951, 0.078], [2.952, 5.822, 7.368], [3.418, 6.19, 10.397], [7.331, 10.285, 5.205], [9.953, 2.637, 6.65], [10.114, 4.744, 0.047], [0.222, 10.593, 3.609], [5.293, 10.067, 10.051], [1.14, 8.2, 10.098], [2.761, 10.299, 8.516]]}}, "structure_relaxed_by_dft": {"cubic_cell_side_angstrom": 11.176, "positions_angstrom": {"Ca": [[1.79, 2.485, 8.277], [3.494, 5.074, 2.747], [5.074, 0.335, 7.2], [0.616, 3.027, 4.13], [5.691, 7.987, 7.618], [0.33, 1.648, 1.333]], "N": [[1.405, 9.788, 9.514], [6.471, 3.72, 5.846], [7.541, 6.869, 8.418], [4.264, 9.573, 8.808]], "O": [[2.981, 0.678, 8.378], [9.924, 6.283, 7.106], [10.424, 3.064, 8.202], [5.144, 10.16, 2.992], [0.738, 9.165, 2.991], [10.095, 2.84, 2.72], [0.148, 8.207, 0.191], [8.578, 1.455, 9.526], [8.155, 4.419, 7.733], [3.859, 0.708, 4.513], [7.66, 0.203, 1.708], [2.129, 6.71, 2.974], [4.716, 10.351, 0.355], [7.603, 2.912, 1.968], [8.396, 2.102, 6.757], [4.406, 2.423, 6.401], [6.426, 2.436, 8.419], [1.744, 3.559, 1.991], [2.704, 8.666, 4.624], [10.179, 10.407, 10.664], [2.535, 7.481, 10.526], [6.331, 8.796, 10.252], [6.471, 1.869, 11.141], [3.719, 3.37, 4.328], [6.24, 0.06, 9.36], [10.681, 1.2, 6.443], [0.526, 7.255, 8.871], [1.73, 2.9, 10.57], [0.76, 7.794, 6.293], [2.395, 9.825, 6.941], [1.359, 5.448, 7.162], [3.067, 8.992, 1.981], [11.12, 10.222, 5.187], [5.486, 1.508, 2.466], [10.325, 3.719, 5.599], [10.059, 3.095, 10.863], [8.658, 10.633, 6.016], [3.946, 4.946, 6.464], [1.051, 0.73, 3.255], [8.152, 4.659, 3.729], [10.455, 10.256, 7.886], [9.954, 10.924, 2.876], [3.1, 5.065, 0.342], [8.935, 9.054, 1.412], [9.412, 5.561, 10.033], [0.049, 1.093, 9.487], [4.961, 6.571, 10.506], [5.491, 8.055, 1.458], [1.848, 2.188, 5.853], [5.456, 5.187, 4.296], [6.266, 9.576, 6.198], [3.271, 5.498, 8.893], [3.253, 7.362, 6.927], [7.585, 6.186, 5.794], [6.464, 0.466, 4.739], [0.485, 5.104, 0.171], [9.112, 8.182, 10.087], [7.396, 6.644, 0.062], [7.8, 9.621, 3.77], [9.263, 4.918, 1.403]], "Si": [[1.749, 4.078, 0.458], [10.215, 10.839, 6.373], [3.287, 2.041, 5.265], [8.328, 6.783, 9.878], [8.841, 3.802, 2.523], [6.062, 7.512, 0.043], [2.236, 8.453, 6.135], [6.828, 1.601, 1.536], [7.286, 3.177, 7.202], [10.012, 2.211, 9.51], [11.101, 10.639, 9.327], [4.823, 3.957, 5.497], [5.223, 0.439, 3.665], [6.96, 1.491, 9.658], [8.556, 10.234, 2.47], [8.323, 5.984, 7.262], [0.257, 6.685, 7.371], [4.576, 9.402, 1.692], [7.025, 4.996, 4.816], [2.112, 8.283, 3.118], [9.859, 8.923, 0.098], [2.941, 5.804, 7.335], [3.429, 6.16, 10.363], [7.31, 10.272, 5.202], [9.943, 2.636, 6.643], [10.097, 4.733, 0.046], [0.224, 10.583, 3.613], [5.287, 10.032, 10.024], [1.149, 8.161, 10.077], [2.762, 10.265, 8.497]]}}, "run_times": ["melt and quench on the learned potential PET-MAD-S 1.6 (with VASP's single points, to correct its pressure), 6 runs (98 to 103 atoms): 3,470 to 3,994 s each on 4 vCPUs (Intel Xeon).", "r²SCAN+rVV10 relaxation in VASP, 6 runs (98 to 103 atoms): 369 to 1,086 s each on 16 vCPUs (AMD EPYC, Intel Xeon).", "r²SCAN response to a field in VASP, 4 runs (98 to 103 atoms): 937 to 1,931 s each on 16 vCPUs (AMD EPYC, Intel Xeon).", "r²SCAN+rVV10 force constants in VASP, 4 runs (98 to 103 atoms): 403 to 734 s each on 16 vCPUs (AMD EPYC, Intel Xeon).", "r²SCAN+rVV10 elastic constants in VASP, 6 runs (98 to 103 atoms): 908 to 1,340 s each on 16 vCPUs (AMD EPYC, Intel Xeon).", "HSE06 levels in VASP, 4 runs (98 to 103 atoms): 161 to 238 s each on 16 vCPUs (AMD EPYC, Intel Xeon).", "r²SCAN optical spectrum in VASP, 4 runs (98 to 103 atoms): 425 to 899 s each on 16 vCPUs (AMD EPYC, Intel Xeon).", "r²SCAN response to a field in VASP (again, by damped steps, as the Born charges had missed their sum rule), 2 runs (98 to 100 atoms): 1,689 to 3,032 s each on 16 vCPUs (AMD EPYC)."]}